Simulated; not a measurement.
{"formula": "TlBr", "space_group": "Pm-3m", "property": "relaxed structure and ground state", "method": {"name": "r²SCAN", "program": "dft", "spin_orbit_shift_from": {"band gap": "r²SCAN+SOC", "formation energy": "r²SCAN+SOC"}, "in_general": "The crystal is relaxed with density functional theory in a plane-wave PAW code, using r²SCAN, a meta-GGA functional, with spin. DFT starts from a learned potential's guess (PET-MAD or PET-OMat) where that lies near the starting structure, and from the starting structure too where the guess goes far. A few collinear magnetic orders are tried wherever a moment survives, and the relaxation keeps the starting symmetry unless such an order lowers it. All this is at 0 K, for perfectly ordered crystals, without zero-point energy, spin–orbit coupling, a Hubbard U or long-range dispersion forces."}, "values": {"volume_Å3_per_atom": 31.92, "density_g_per_cm3": 7.39, "formation_energy_eV_per_atom": -0.971, "cohesive_energy_eV_per_atom": 2.68, "band_gap_eV": 2.33, "least_direct_gap_eV": 2.33, "formation_energy_with_spin_orbit_eV_per_atom": -0.884, "band_gap_with_spin_orbit_eV": 1.63, "magnetic_order": "none"}, "structure": {"cell": {"a": 3.997}, "sites": [["Tl", "1a", 0, 0, 0], ["Br", "1b", 0.5, 0.5, 0.5]], "relaxed_in": "r²SCAN", "starting_structure": "a measured one from the Crystallography Open Database", "before_relaxation": {"space_group": "Pm-3m", "cell": {"a": 3.98}, "sites": [["Tl", "1a", 0, 0, 0], ["Br", "1b", 0.5, 0.5, 0.5]]}}, "measured": ["Measured at an unlisted temperature: a = 3.980 Å (Wyckoff, Crystal Structures, volume 1, 1963; COD 9008825). The relaxed volume is 1.3% larger."], "notes_on_the_results": {"notes": ["Relaxed TlBr: space group Pm-3m, 2 atoms in the primitive cell, 31.92 Å³ per atom, 7.39 g/cm³", "Neighbours: Tl has 8 Br at 3.46 Å [TlBr₈ cube]. Br has 8 Tl at 3.46 Å. The shortest Tl–Tl distance is 4.00 Å.", "Formation energy: −0.971 eV per atom, from hcp Tl (space group P6_3/mmc) and solid Br₂ (space group Cmce).", "Magnetism: no moments survive from a start with parallel spins.", "Band gap (r²SCAN): 2.33 eV, direct, at X.", "Band gap in r²SCAN, with spin–orbit coupling: 1.63 eV, against 2.33 eV without it. With it the least direct gap is 2.10 eV.", "In r²SCAN the coupling raises the formation energy by 0.087 eV per atom, to −0.884."]}, "run_times": {"this_calculation": ["r²SCAN single point, 2 runs (2 atoms): 1 s (5×5×5 k-mesh) and 2 s (128 k-points, spin-polarised) on 4 vCPUs (Intel Xeon).", "r²SCAN relaxation, 2 runs (2 atoms, 4 steps): 4 s (686 k-points) and 5 s (128 k-points) on 4 vCPUs (Intel Xeon).", "r²SCAN single point with band energies, 2 runs (2 atoms, 128 k-points): 1 s (bands at 4 k-points) and 2 s (bands at 45 k-points) on 4 vCPUs (Intel Xeon).", "r²SCAN+SOC single point with band energies, 2 runs (2 atoms, 5×5×5 k-mesh): 2 s (bands at 9 k-points) and 11 s (with a search for the band edges over many further k-points) on 4 vCPUs.", "Together these used 1.9 vCPU-minutes."]}}